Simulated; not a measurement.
{"formula": "BiF5", "space_group": "I4/m", "property": "point defect", "of": {"defect": "Hf on Bi's site"}, "method": {"name": "HSE06 supercell at one k-point, with the atoms held where r²SCAN+rVV10 left them after a search in PBEsol, and corrected for its size", "program": "VASP 6.6.1, with our DFT code for the band gap and the permittivities, and pydefect 0.10.1 for the correction", "known_error": "Only two deep acceptors' levels were checked, which were 0.06 and 0.13 eV deeper than measured."}, "notes": ["Charges from +3 to −1 were calculated, in a supercell of 60 atoms whose images lie 9.9 Å apart. There, at one mean-value k-point, away from Γ, VASP relaxed 15 defect structures with PBEsol, and then, with r²SCAN+rVV10, the best at each charge that the defect held. A relaxation stops, often at its first step in the second functional, once it is predicted to gain under 4 meV more in the first or 8 meV in the second, and that gain is counted. One that runs out of steps may have up to 50 meV left. The size correction (after Kumagai and Oba) uses a static permittivity of 4.3 to 12.9 by axis.", "VASP then ran HSE06 on three of the defect's structures and on the perfect cell, with the atoms held. Those are the states that were stable in r²SCAN or might become so, with any other spin that lay lowest in PBEsol but that neither of the two could hold, and the hybrid hasn't tested any other charge. The valence-band top is the perfect cell's highest level, moved by r²SCAN's step from its k-point to the true top, and the gap of 4.1 eV is HSE06's by our DFT code. These values leave out spin–orbit coupling, which widens the ground state's gap by 0.04 eV.", "Where Hf has a partly filled d or f shell, its levels are less sure, since its structures and spins come from semilocal functionals, and a hybrid too can misplace such a shell.", "This Hf has no valence electron left to give once the defect's charge is −1, so at +1 the further holes are on the host's atoms. Only the nearest neighbours are listed, so longer bonds may be left out.", "Spin–orbit coupling is left out, though it is strong in the 5d shell of Hf, so any level or spin that involves that shell is less sure.", "The remaining notes are on the crystal's structure and ground state.", "The gap of a halide in r²SCAN+rVV10 is typically 25 to 35% too narrow, by our tests."], "caution": "Some of these results are doubtful; see the notes after them.", "values": {"host_band_gap_eV": 4.11, "stable_charges": [1, 0, -1], "transition_levels": [{"charges": "+1/0", "above_valence_band_eV": 1.11, "below_conduction_band_eV": 3.0}, {"charges": "0/-1", "above_valence_band_eV": 2.71, "below_conduction_band_eV": 1.4}]}, "structure": {"cell": {"a": 6.29, "c": 4.26}, "sites": [["Bi", "2a", 0, 0, 0], ["F", "2b", 0, 0, 0.5], ["F", "8h", 0.1019, 0.2955, 0]], "relaxed_in": "r²SCAN+rVV10", "starting_structure": "a measured one from the Crystallography Open Database"}, "ground_state": {"method": "r²SCAN+rVV10", "program": "our DFT code", "energy_above_hull_meV_per_atom": 0, "magnetic_order": "none"}, "notes_on_the_results": {"notes": ["As the Fermi level rises through the gap, the defect's charge goes from +1 to 0, then −1. (+1/0) lies 1.11 eV above the valence-band top and 3.00 eV below the conduction-band bottom. (0/−1) lies 2.71 eV above the valence-band top and 1.40 eV below the conduction-band bottom.", "Counting from the valence-band top, the study from r²SCAN+rVV10's energies, in the same gap, has (+1/0) at 0.99 eV; (0/−1) at 2.75 eV.", "At a charge of −1, it has 6 F at 1.96 to 2.11 Å, where Bi had 6 F at 1.97 to 2.13 Å. At a charge of 0, with one unpaired electron and 96% of the atoms' spin on two F, it has 6 F at 1.88 to 2.07 Å, where Bi had 6 F at 1.97 to 2.13 Å, and lies 0.4 Å off the site. At a charge of +1, it has 6 F at 1.88 to 2.27 Å, where Bi had 6 F at 1.97 to 2.13 Å (of which 2 F are now 2.52 to 2.56 Å away), and lies 1.1 Å off the site, and 4 F atoms have moved 0.6 to 0.8 Å off their sites, and two F have formed a bond of 1.44 Å.", "At a charge of +1, HSE06 leaves a force of 1.2 eV/Å, net of any in the perfect cell, on an atom, so that state might gain up to some tenths of an eV by relaxing.", "In the study in r²SCAN, the last hole at a charge of +1 is bound hardly more deeply, if at all, than one that traps itself in the perfect crystal, which gains 1.24 eV with its self-interaction avoided. So it may belong or pass to the host, and that charge may not be stable. In such a compound of Bi, HSE06's gap may be too wide as well as too narrow, and the levels' depths err with it.", "The remaining notes are on the crystal's structure and ground state.", "Its volume ends 8% smaller than in the measured structure from which it began. The calculation leaves out thermal and zero-point expansion.", "Learned potentials relaxed some other structures of this formula and put them higher, and DFT didn't calculate them, so one may still be lower."]}, "run_times": {"this_property": ["Our DFT code, r²SCAN single point, 2 runs (6 atoms): 6 s (108 k-points) and 7 s (500 k-points) on 4 vCPUs (AMD EPYC).", "Our DFT code, r²SCAN single point with band energies, 3 runs (6 atoms): from 6 s (108 k-points, bands at 16 k-points) to 7 s (7×7×7 k-mesh, bands at 4 k-points) on 4 vCPUs (AMD EPYC), summing to 20 s.", "Our DFT code, HSE06 single point with band energies (6 atoms, 6×6×6 k-mesh, bands at 1 k-point): 26 s on 16 vCPUs (AMD EPYC).", "Our DFT code, r²SCAN DFPT Γ-point phonons, permittivity and Born charges with their ground state (6 atoms, 108 k-points, further k-points of its own for the field's response): 26 s on 4 vCPUs (AMD EPYC).", "pydefect, finite-size charge corrections, 16 runs: 2 to 4 s each on 4 vCPUs (AMD EPYC), summing to 45 s.", "Its runs, timed or not, include those on the perfect crystal, and the semilocal search for the defect's structures."]}}